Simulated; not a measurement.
{"formula": "SrTaIr2Al", "space_group": "I-4m2", "property": "Mössbauer parameters", "of": {"nucleus": "193Ir"}, "method": {"name": "r²SCAN", "program": "dft", "known_error": "These runs use's own PAW data, which differ from the ground state's."}, "notes": ["Spin–orbit coupling is left out, which can move the gradients at and beside Ta and Ir. In our tests it moved some heavy elements' by next to nothing, and Bi's in Bi₂Se₃ by over half."], "structure": {"cell": {"a": 4.231, "c": 11.214}, "sites": [["Sr", "2a", 0, 0, 0], ["Ta", "2c", 0, 0.5, 0.25], ["Ir", "4e", 0, 0, 0.3801], ["Al", "2d", 0, 0.5, 0.75]], "relaxed_in": "r²SCAN", "starting_structure": "a calculated one from the Alexandria database"}, "values": {"sites": {"Ir": {"isomer_shift_mm_per_s": 2.25, "quadrupole_splitting_mm_per_s": -3.64, "Vzz_1e21_V_per_m2": -21.9, "asymmetry": 0.7, "Vzz_axis": "along c (towards a neighbouring Ir)"}}}, "ground_state": {"method": "r²SCAN", "program": "dft", "energy_above_hull_meV_per_atom": null, "magnetic_order": "none"}, "notes_on_the_results": {"notes": ["The parameters are for atoms at rest. Velocities are for the γ ray of 73 keV. The splitting has the sign of eQVzz, for the ground level's tabulated quadrupole moment Q of +751 mb (Stone, IAEA, INDC(NDS)-0833, 2021).", "By Löwdin's projections in the DFT code, Ir's d orbitals hold 8.05 electrons, and dxy + dx²−y² − (dxz + dyz)/2 − dz² is +0.13, with z along the axis of Vzz. These counts move charge from anions to cations, so they compare only between sites with like neighbours, and to about 0.03 electron. A positive imbalance makes Vzz more positive, but uneven p orbitals, which aren't counted, often outweigh it.", "The isomer shift is against Ir metal, from the density at the nucleus by a straight line that is fitted to the measured shifts of 7 sites. So few sites make the known error itself unsure, and five of them are complex ions, which we calculated in salts of our own choice.", "The remaining notes are on the crystal's structure and ground state.", "We don't give the energy above the hull, which is in doubt."]}, "run_times": {"this_property": ["r²SCAN single point with electric field gradients (5 atoms, 4,000 k-points): 2.3 min on 4 vCPUs (Intel Xeon).", "r²SCAN single point with electric field gradients on a coarser k-mesh as a check (5 atoms, 1,944 k-points): 54 s on 4 vCPUs (Intel Xeon).", "r²SCAN single point (5 atoms, 864 k-points): 25 s on 4 vCPUs (Intel Xeon).", "Together these used 15 vCPU-minutes."]}}